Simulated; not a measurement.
{"property": "adsorption energy", "adsorbate": "OH", "adsorbate_name": "hydroxyl radical", "adsorbate_formula": "HO", "surface": "bare α-MoO₃(010)", "series": ["Adsorption of OHx on bare α-MoO₃(010), changing the number of H", "Adsorption of the radicals CH3, NH2, OH and F on bare α-MoO₃(010), changing the element", "Adsorption of OH on bare oxides, changing the oxide"], "definition": "The energy of the slab with one adsorbate, less those of the relaxed clean slab and the free adsorbate, so that a negative one means binding. It has no zero-point, thermal or spin–orbit term.", "method": "Plane-wave PAW DFT, with a dipole correction and Gaussian smearing of 0.01 eV, extrapolated to none. r²SCAN+rVV10 relaxed the slabs at a cutoff of 570 eV with a shifted 2×2 mesh. rev-vdW-DF2, RPBE-D3, HSE06-D3 and ωB97M-V are self-consistent single points on those structures, at 510 eV (570 for ωB97M-V). D3 is the dftd3 library's, with zero damping for RPBE and Becke–Johnson damping for HSE06. The free adsorbate is in a box, at Γ. The DFT code's cutoffs are the middle of a smooth edge, and its single points have its search for lower electronic states. Its runs with the adsorbate are spin-polarised, with the total moment held.", "slab": "The slab was cut from the bulk crystal, with one double layer of octahedra, of which the lower Mo and two in three of their O are held. Its cell has 54 O and 18 Mo, and one adsorbate on one side, which is 0.77 per nm².", "search": "The learned potential PET-MAD with D3 proposed poses from 80 starts and 24 further moves. DFT took a few steps in 11 trials, and went on to relax 4. The search was for the whole molecule, and didn't look for its reactions, whose products may lie much lower. Starts were put in contact, so a barrier may lie between the gas and a structure here.", "known_errors": "Against 25 measured energies of small molecules on bare MgO, TiO₂ and ZnO, r²SCAN+rVV10 passed our check. It missed them by 0.12 eV on average (20% of their mean), always binding too strongly, and changes between like cases by 0.08 eV (23%). The other methods' errors in the energies were 9% in rev-vdW-DF2, 17% in RPBE-D3, 24% in HSE06-D3 and 19% in ωB97M-V. None of those adsorbates was a radical or a reactive fragment, so this case counts as unchecked. In 76 adsorptions of molecules on silicon and, less often, its oxide and nitride, mostly weak ones, the mean differences from our values corrected to CCSD(T) were 8% (0.05 eV) for r²SCAN+rVV10, 10% for rev-vdW-DF2, 12% for ωB97M-V, 15% for RPBE-D3 and 17% for HSE06-D3. In 70 random cases, two searches that were at least as thorough as this one differed by over 0.05 eV in five (by up to 1.2 eV, or about 50%), and in a sixth only one of them found a minimum with the molecule whole. So a lower structure is missed in a few per cent or more. In 25 cases, 1.3 to 2 times the area moved the energy by 0.02 eV on average (1%), and 0.19 at most. In 27 cases on nine crystalline faces, a slab half as thick again moved it by 0.01 eV on average (1%) and 0.08 at most, but on rutile TiO₂(110) the thickness moved it by up to 0.3 eV (12%).", "notes": ["The face's indices are those of the setting Pbnm. The slab is one sheet, which is too thin for a step that removes Mo."], "adsorption_energy_eV": {"r²SCAN+rVV10": -0.3, "rev-vdW-DF2": -0.22, "RPBE-D3": -0.18, "HSE06-D3": -0.17, "ωB97M-V": -0.25}, "agreement": "The 5 functionals agree on the sign. They span 0.13 eV, or 43% of r²SCAN+rVV10's value.", "in_r²SCAN+rVV10": {"geometry": {"about": "A bond here is a distance within 0.4 Å of the sum of two covalent radii, or 0.3 Å with H.", "binding": "No atom of it is within bonding distance of the surface, and it has no ordinary hydrogen bond.", "pair_that_comes_nearest_to_a_bond_ang": {"adsorbate O to surface Mo": 3.41}, "height_of_its_lowest_O_over_the_outermost_O_ang": 0.57, "its_most_changed_bonds_free_and_adsorbed_ang": {"O–H": [[0.973, 0.974]]}, "largest_move_in_the_slab_but_for_H_ang": {"O": 0.13}, "shortest_distance_to_its_periodic_images_ang": 10.4}, "parts_of_the_energy_eV": {"straining_the_slab": 0.02, "straining_the_adsorbate": 0.0, "joining_the_two_in_those_shapes": -0.32}, "rVV10's_term_within_the_whole_eV": -0.11, "bader_charges_e": {"net_on_the_adsorbate's_atoms": -0.01}, "dipole_of_the_free_adsorbate_debye": 1.64, "shift_of_the_vacuum_level_on_adsorption_eV": -0.19, "moments_muB": {"free_adsorbate": 1.0, "clean_slab": 0.0, "slab_with_the_adsorbate": 1.0, "of_which_on_the_adsorbate_by_hirshfeld": 0.95}, "vibrations": {"about": "Harmonic and unscaled. The slab is fixed. Modes against the surface are rough, and those under 100 cm⁻¹ aren't listed.", "free_per_cm": [3716], "adsorbed_per_cm": [3695, 245, 159, 142], "change_of_zero_point_energy_on_adsorption_eV": 0.04}, "other_relaxed_structures": [{"binding": "Its O is bonded to 1 Mo of the surface.", "closest_bonds": ["adsorbate O to surface Mo (which had bonds to 6 O), 2.10 Å"], "energy_from_the_same_zero_eV": -0.29}, {"binding": "Its O is bonded to 1 O of the surface.", "closest_bonds": ["adsorbate O to surface O (which had bonds to 2 Mo), 1.46 Å"], "energy_from_the_same_zero_eV": 0.12}], "structure": {"about": "In Å, from the slab's nearest atom, with z along the outward normal.", "cell_ang": [[11.036, 0.0, 0.0], [0.0, 11.71, 0.0], [0.0, 0.0, 23.0]], "adsorbate": ["O -1.93 2.05 0.58", "H -1.27 1.60 1.14"], "nearest_atoms_of_the_slab": ["O 0.00 0.00 0.00", "O -0.06 3.92 0.02", "O -3.77 0.03 0.01", "O -3.86 4.02 0.01", "O -3.77 1.95 -1.86", "O -0.05 1.93 -1.87", "O -1.92 3.80 -2.16", "Mo -0.06 0.19 -1.66", "Mo -3.75 0.21 -1.64", "O -1.91 -0.09 -2.18", "Mo -0.08 4.10 -1.64", "Mo -3.77 4.12 -1.65"]}}, "orbital_levels_from_the_vacuum_eV": {"about": "A thin slab's edges differ from a thick crystal's, and may be those of either face. An empty level within 1.2 eV of the vacuum is left out.", "r²SCAN+rVV10": {"clean_slab_over_the_whole_zone": {"highest_filled": -8.9, "lowest_empty": -6.58}, "free_adsorbate": {"highest_filled": -7.69, "lowest_empty": -5.34}, "clean_slab_on_the_mesh": {"highest_filled": -9.01, "lowest_empty": -6.4}, "with_the_adsorbate_on_the_mesh": {"highest_filled": -8.2, "lowest_empty": -6.21, "shares_of_those_on_the_adsorbate": [0.93, 0.01]}}, "HSE06": {"clean_slab_over_the_whole_zone": {"highest_filled": -9.62, "lowest_empty": -6.35}, "free_adsorbate": {"highest_filled": -8.82, "lowest_empty": -4.72}, "clean_slab_on_the_mesh": {"highest_filled": -9.74, "lowest_empty": -6.15}, "with_the_adsorbate_on_the_mesh": {"highest_filled": -9.22, "lowest_empty": -5.95, "shares_of_those_on_the_adsorbate": [0.91, 0.0]}}}, "runs_below": "They are those on the slab with its adsorbate, and any that ran out of memory. The references' had like inputs, and are left out with their warnings. The first steps were stopped after six on purpose, which the DFT code can call a failure.", "run_times": ["search for poses with the learned potential PET-MAD-S 1.6.0 and D3 (74 atoms): 485 s on 16 vCPUs (Intel Xeon).", "r²SCAN+rVV10 first steps from several poses in the DFT code, 3 runs (74 atoms): 993 to 2,034 s each on 8 vCPUs (Intel Xeon).", "r²SCAN+rVV10 relaxation, 4 runs (74 atoms): 269 to 816 s each on 8 vCPUs (AMD EPYC, Intel Xeon).", "run in the DFT code that needed more memory: 527 s on 8 vCPUs (AMD EPYC).", "r²SCAN+rVV10 forces at displaced structures, for vibrations, in the DFT code (74 atoms): 1,220 s on 16 vCPUs (Intel Xeon).", "r²SCAN+rVV10 single point, 3 runs (74 atoms): 483 to 806 s each on 8 vCPUs (AMD EPYC, Intel Xeon).", "rev-vdW-DF2 and RPBE single points (74 atoms): 944 s on 8 vCPUs (Intel Xeon).", "HSE06 single point (74 atoms): 3,583 s on 16 vCPUs (Intel Xeon).", "run in the DFT code that needed more memory: 1,886 s on 16 vCPUs (AMD EPYC).", "ωB97M-V single point (74 atoms): 3,266 s on 32 vCPUs (AMD EPYC)."]}